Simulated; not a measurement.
{"formula": "HfTiAs2", "space_group": "P6_3mc", "property": "surface energy and work function", "of": {"face": "(0 0 0 1)", "terminations": ["half a plane of Ti, with As at 1.35 Å beneath it as cut", "half a plane of Ti, with As at 1.58 Å beneath it as cut"]}, "method": {"name": "r²SCAN on a slab", "program": "dft", "known_error": "In our r²SCAN tests, work functions were 0.2 eV too low on average and up to 0.7 (37 faces of 16 crystals), and five elements' mean surface energies within 21% of measurement; compounds' are untested."}, "notes": ["The surface stress is rough: in our test on one face of a metal, it went from 0.8 to 1.9 N/m with the mesh and the thickness.", "The cut leaves half of one plane on each side, and a face that ends in a whole plane can have very different values.", "The cut breaks 25.0 Ti–As (2.54 to 2.67 Å) and 16.6 Hf–Ti (3.28 to 3.61 Å) bonds per nm², for the two new faces together.", "The slab's two sides differ, so its energy and stress are their means, and any pair of numbers is in the order of the terminations.", "The slab is bare and stoichiometric. A learned potential (PET-OMat) chose its cut and starting positions, from which r²SCAN relaxed it, with its middle held. A reconstruction may have been missed, and no other thickness was tried.", "The values leave out spin–orbit coupling."], "values": {"mean_surface_energy_J_per_m2": 2.03, "work_function_eV": [2.74, 2.66], "mean_tensile_surface_stress_averaged_over_directions_N_per_m": -0.6, "outer_atoms_move_out_from_slab_middle_A": [{"Ti": -0.39}, {"Ti": -0.41}]}, "structure": {"cell": {"a": 3.726, "c": 12.346}, "sites": [["Hf", "2b", "1/3", "2/3", 0], ["Ti", "2b", "1/3", "2/3", 0.2654], ["As", "2a", 0, 0, 0.3748], ["As", "2b", "1/3", "2/3", 0.637]], "relaxed_in": "r²SCAN", "starting_structure": "a calculated one from the Open Quantum Materials Database", "slab": {"atoms": 16, "thickness_A": 12.3, "surface_cell": {"a": 3.73, "b": 6.45, "gamma": 90.0}}}, "ground_state": {"method": "r²SCAN", "program": "dft", "energy_above_hull_meV_per_atom": 0, "magnetic_order": "none"}, "notes_on_the_results": {"notes": ["Another cut of this face gives 2.24 J/m², as the mean of its two sides.", "Another cut of this face gives 1.92 J/m², as the mean of its two sides."]}, "run_times": {"this_property": ["The learned potential PET-OMat, first guess at the structure, which DFT may not use (8 atoms): 9 s on 4 vCPUs (AMD EPYC).", "The learned potential PET-OMat, screening and relaxations of candidate slabs, 3 runs (at most 112 atoms): from 18 s (1 face) to 2.0 min (13 faces) on 16 vCPUs, summing to 3.1 min.", "r²SCAN relaxation in a fixed cell, 5 runs (cell with vacuum): from 41 s (16 atoms, 60 k-points, 5 steps) to 4.9 min (32 atoms, 30 k-points, 5 steps) on 16 vCPUs, summing to 11 min.", "r²SCAN relaxation in a fixed cell (8 atoms, 100 k-points, cell with vacuum, 5 steps): 32 s on 4 vCPUs (Intel Xeon).", "r²SCAN single point, 6 runs: from 19 s (16 atoms, 135 k-points, cell with vacuum) to 4.9 min (32 atoms, 75 k-points, cell with vacuum) on 16 vCPUs, summing to 12 min.", "r²SCAN single point, 4 runs (8 atoms): from 49 s (225 k-points, cell with vacuum) to 5.0 min (1,575 k-points) on 4 vCPUs (Intel Xeon), summing to 10 min.", "Together these used 7.8 vCPU-hours.", "These runs were for 6 cuts of its faces together."]}}